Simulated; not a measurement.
{"series": "Mo((CH3)3CN)* + O* → Mo(CH3C(CH2)(CH3)N)* + OH*, on the clean faces of conductors", "what_changes": "the face", "about": "These values are gathered from the members' own records, and the series may have further members that aren't given here. A pair of members is compared in the methods that have both. The methods disagree on it if two put it in opposite orders, each by more than any stated margin, and it's otherwise too close to tell if one is within that margin. Signs are counted likewise. A percentage is null where the mean size is within the margin. Agreement between methods doesn't show that they're right.", "quantities": [{"quantity": "the reaction's energy, in eV", "methods_and_checks": ["Plane-wave PAW DFT. rev-vdW-DF2 made the structures and vibrations, from starts that learned potentials proposed, and r²SCAN+rVV10, optB88-vdW and RPBE are single points on those structures. optB88-vdW is close kin to rev-vdW-DF2, so their agreement shows little, and RPBE has no dispersion, so it binds large fragments too weakly. A star marks what is adsorbed. Each fragment is alone in its cell on a clean face, where a film that grows is crowded and rough. Energies are electronic, with no zero-point energy unless they say so. Against 9 binding energies of H, O and small molecules on Ru, Rh and Ir, derived from measurements, the mean absolute error was 0.33 eV (29% of the mean size) in rev-vdW-DF2, 0.49 (43%) in r²SCAN+rVV10, 0.33 (29%) in optB88-vdW and 0.29 (25%) in RPBE. In rev-vdW-DF2, all of them were too strong. RPBE's error is mostly that of NH₃ and two alkanes, which it binds too weakly or not at all. In rev-vdW-DF2, 7 differences between them of over 0.2 eV (0.61 on average) were 25% off, and 100% had the right sign. So rev-vdW-DF2 missed our pass mark (0.2 eV and 25%, with differences under 50% off and 85% right in sign). Trends between faces are barely tested. No measured case had a halogen, a precursor or a large ligand, or was on Mo or a compound. In all 26 whole reactions that were checked against tabulated enthalpies (of metal halides, carbonyls and RuO₄), all four methods put the way from the gaseous precursor to the film too far uphill, by a mean 1.6 to 1.9 eV a molecule (47% to 57% of the mean size). Their spread doesn't show this error, and how it's shared among the steps is unknown."], "members": [{"member": "Mo(110)", "note": "Mo((CH3)3CN)* has a ligand that touches its Mo only by another atom than the usual N, which is 3.47 Å away. Mo((CH3)3CN)* is 0.47 eV higher in rev-vdW-DF2 in the lowest pose found with no bond past the usual limit.", "rev-vdW-DF2": 0.93, "r²SCAN+rVV10": 0.9, "optB88-vdW": 1.04, "RPBE": 1.16}, {"member": "Mo(111)", "rev-vdW-DF2": 0.53, "r²SCAN+rVV10": 0.46, "optB88-vdW": 0.58, "RPBE": 0.45}, {"member": "Mo(321)", "rev-vdW-DF2": 0.31, "r²SCAN+rVV10": 0.32, "optB88-vdW": 0.42, "RPBE": 0.8}], "agreement": {"margin": 0.05, "all methods but RPBE": {"on_each_member's_sign": {"agree": 3, "disagree": 0}, "on_each_pair's_order": {"agree": 3, "disagree": 0}}, "all methods": {"on_each_member's_sign": {"agree": 3, "disagree": 0}, "on_each_pair's_order": {"agree": 2, "disagree": 1}}, "r²SCAN+rVV10 against rev-vdW-DF2": {"on_each_member's_sign": {"agree": 3, "disagree": 0}, "on_each_pair's_order": {"agree": 3, "disagree": 0}, "mean_difference": -0.03, "mean_absolute_difference_as_percent_of_the_mean_size": 6.2, "mean_absolute_difference_in_changes_between_members_as_percent_of_their_mean_size": 12.9}, "optB88-vdW against rev-vdW-DF2": {"on_each_member's_sign": {"agree": 3, "disagree": 0}, "on_each_pair's_order": {"agree": 3, "disagree": 0}, "mean_difference": 0.09, "mean_absolute_difference_as_percent_of_the_mean_size": 15.3, "mean_absolute_difference_in_changes_between_members_as_percent_of_their_mean_size": 9.7}, "RPBE against rev-vdW-DF2": {"on_each_member's_sign": {"agree": 3, "disagree": 0}, "on_each_pair's_order": {"agree": 2, "disagree": 1}, "mean_difference": 0.213, "mean_absolute_difference_as_percent_of_the_mean_size": 45.2, "mean_absolute_difference_in_changes_between_members_as_percent_of_their_mean_size": 91.9}}}, {"quantity": "the barrier, as the rise from the reactants to the highest of them, the top and the products, in eV", "methods_and_checks": ["Plane-wave PAW DFT. rev-vdW-DF2 made the structures and vibrations, from starts that learned potentials proposed, and r²SCAN+rVV10, optB88-vdW and RPBE are single points on those structures. optB88-vdW is close kin to rev-vdW-DF2, so their agreement shows little, and RPBE has no dispersion, so it binds large fragments too weakly. A star marks what is adsorbed. Each fragment is alone in its cell on a clean face, where a film that grows is crowded and rough. Energies are electronic, with no zero-point energy unless they say so. Against 15 barriers of small molecules on Ru, Rh, Ir and NiAl, derived from measurements (three are those of functionals that match molecular beams, one of them RPBE), the mean absolute error was 0.41 eV (46% of the mean size) in rev-vdW-DF2, 0.50 (55%) in r²SCAN+rVV10, 0.35 (39%) in optB88-vdW and 0.16 (18%) in RPBE. On average rev-vdW-DF2 put the 7 from the gas 0.56 eV (77%) too low, the 5 splittings on the surface 0.29 eV (31%) too low and the 3 recombinations 0.28 eV (22%) too high. In rev-vdW-DF2, 29 differences between them of over 0.2 eV (0.87 on average) were 58% off, and 86% had the right sign. So rev-vdW-DF2 missed our pass mark (0.2 eV and 25%, with differences under 50% off and 85% right in sign). RPBE met it. Trends between faces are barely tested. No measured case had a halogen, a precursor or a large ligand, or was on Mo or a silicide. In all 26 whole reactions that were checked against tabulated enthalpies (of metal halides, carbonyls and RuO₄), all four methods put the way from the gaseous precursor to the film too far uphill, by a mean 1.6 to 1.9 eV a molecule (47% to 57% of the mean size). Their spread doesn't show this error, and how it's shared among the steps is unknown."], "members": [{"member": "Mo(110)", "note": "Mo((CH3)3CN)* has a ligand that touches its Mo only by another atom than the usual N, which is 3.47 Å away. Mo((CH3)3CN)* is 0.47 eV higher in rev-vdW-DF2 in the lowest pose found with no bond past the usual limit. ", "rev-vdW-DF2": 1.86, "r²SCAN+rVV10": 1.85, "optB88-vdW": 1.97, "RPBE": 2.09}, {"member": "Mo(111)", "rev-vdW-DF2": 1.1, "r²SCAN+rVV10": 1.16, "optB88-vdW": 1.13, "RPBE": 1.07}, {"member": "Mo(321)", "rev-vdW-DF2": 1.68, "r²SCAN+rVV10": 1.72, "optB88-vdW": 1.79, "RPBE": 1.97}], "agreement": {"margin": 0.05, "all methods but RPBE": {"on_each_member's_sign": {"agree": 3, "disagree": 0}, "on_each_pair's_order": {"agree": 3, "disagree": 0}}, "all methods": {"on_each_member's_sign": {"agree": 3, "disagree": 0}, "on_each_pair's_order": {"agree": 3, "disagree": 0}}, "r²SCAN+rVV10 against rev-vdW-DF2": {"on_each_member's_sign": {"agree": 3, "disagree": 0}, "on_each_pair's_order": {"agree": 3, "disagree": 0}, "mean_difference": 0.03, "mean_absolute_difference_as_percent_of_the_mean_size": 2.4, "mean_absolute_difference_in_changes_between_members_as_percent_of_their_mean_size": 9.2}, "optB88-vdW against rev-vdW-DF2": {"on_each_member's_sign": {"agree": 3, "disagree": 0}, "on_each_pair's_order": {"agree": 3, "disagree": 0}, "mean_difference": 0.0833, "mean_absolute_difference_as_percent_of_the_mean_size": 5.4, "mean_absolute_difference_in_changes_between_members_as_percent_of_their_mean_size": 10.5}, "RPBE against rev-vdW-DF2": {"on_each_member's_sign": {"agree": 3, "disagree": 0}, "on_each_pair's_order": {"agree": 3, "disagree": 0}, "mean_difference": 0.163, "mean_absolute_difference_as_percent_of_the_mean_size": 11.9, "mean_absolute_difference_in_changes_between_members_as_percent_of_their_mean_size": 42.1}}}]}